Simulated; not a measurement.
{"title": "A matched pair for the selective deposition of HfO₂: Hf(OtBu)₄, with hexyne as the inhibitor, on Ru(0001) and on HfO₂", "precursor": "Hf(OtBu)₄ [tetrakis(tert-butoxo)hafnium]", "inhibitor": "hexyne [3-hexyne]", "co-reactant": "H₂O [water]", "series": ["Selective deposition: each precursor, after hexyne [3-hexyne], on two surfaces. The first is bare Ru(0001), and the second is amorphous HfO₂ with 6.7 OH per nm²", "Selective deposition: Hf(OtBu)₄ [tetrakis(tert-butoxo)hafnium], after each inhibitor, on two surfaces. The first is bare Ru(0001), and the second is amorphous HfO₂ with 6.7 OH per nm²"], "method": "Plane-wave PAW DFT, on periodic slabs. Learned potentials quenched any glass and proposed the poses and paths, and r²SCAN+rVV10 refined the lowest, so it gives the structures, bond lengths and charges. The other functionals' energies are single points on those structures, with hybrids only where the slab has a gap. A lower pose or path may exist, and only a few sorts of first reaction were searched. On a layer those were up to three sorts at what is left of the surface, and one attack on the inhibitor.", "known_errors": "Such calculations failed our test of whether they predict a measured selectivity. A kinetic rule, which we fixed beforehand, turned their energies into a call of growth on one surface, on the other, or with no selectivity. It was right for 22 of 50 published cases (44%), where always saying “no selectivity” is right for 25. Of the 25 selective cases it got 6 and had 3 backwards, and it called 9 of the other 25 selective. Where all the functionals agreed it was right for 19 of 38. On 24 further cases it got 11, as does that same guess. This tests the slabs, the energies and that rule together, and says nothing of any one energy's accuracy. The simpler comparisons of rates that are given here weren't tested themselves, and neither they nor the methods' agreement should be read as a forecast of whether or where a film grows. Each surface is one small, ideal patch, which is taken to stay as it is. A rate is that of the most reactive site that was found, however scarce, so a face with few such sites can seem as reactive as one with many. Steps, grain boundaries, dirt, later reactions, the precursor's decomposition in the gas and the growth of nuclei are left out, so a ratio of first steps' rates isn't a film's selectivity. This method's transition states missed our check against measurements: r²SCAN+rVV10 put 18 of 19, mostly of small molecules on silicon and metals, lower against the gas than experiments do, and was off by 0.38 eV on average (76% of their mean size, or 3.7 decades in a rate at 250 °C), and rev-vdW-DF2 by 0.30 eV (59%). A second check judged r²SCAN+rVV10's mean errors by pass marks that we fixed beforehand. Its measurements are mostly of small molecules, and its desorptions mostly of weakly bound ones, near 200 K. The 55 free-energy barriers to desorption from metals were 22% off, mostly too high, which passes, but is no better than guessing one value for all (rev-vdW-DF2 was 30% off, mostly too low, and misses). Without Au and Ag r²SCAN+rVV10's error is 32%, which would miss. The 31 on bare oxides and graphite were 18% off, which passes (rev-vdW-DF2 was 29% off, and misses). The 20 prefactors of desorption were 1.5 decades off, mostly too high, which only just passes, but is no better than guessing one value for all. The 16 free-energy barriers to a first reaction on metals were 26% off, mostly too low, which misses (rev-vdW-DF2 was 26% off, mostly too low, and misses). The 14 free-energy barriers to a layer's decomposition on metals were 51% off, mostly too high, which misses, and is no better than guessing one value for all (rev-vdW-DF2 was 50% off, and misses). The worst was four times too high, in a perfect layer that left its fragments no free site, and 3 more layers gave no value. The 10 chances that a precursor reacts at a collision were 4.2 decades off, too high in 8, which misses, and is no better than guessing one value for all (rev-vdW-DF2 was 4.0 decades off, too high in 8, and misses). About half of those references are our estimates from the dose that saturates a face, whereas the calculation is for its best site. The 12 chances that H₂ or CH₄ reacts at a collision with a metal were 1.6 decades off, too high in 12, which passes (rev-vdW-DF2 was 1.0 decades off, too high in 10, and passes). The 43 full layers' densities were 27% off, which misses. On metals the outcome was right for 42 of 43 molecules that react on heating, and 18 of 27 that leave whole, which misses. Another 5 of its slowest cases hadn't ended. No rate was checked for a precursor of Mo, Ru or Hf, on a native oxide, or for any precursor on a layer.", "definitions": "Energies are electronic ones, in eV, with no zero-point term. A binding energy, a top and a reaction energy count from the surface and the molecule apart, and are negative where they lie lower. A reaction's top is its highest saddle, or what stands in for one, and its products may lie higher still. Its barrier is that top above the whole molecule's bound state, as it's given. No barrier was searched between that state and the gas or a path's start, so the desorption barrier is taken as the binding's size. A reaction's values are those of the site where its path was followed, and its product may lie lower at another. A table of the fastest reaction's rates takes each method's own fastest at each temperature. But on a layer each reaction's way in from the gas was followed too, and gives the top where it's the harder step. A layer's loss counts from the intact layer, with any co-reactant apart. It's that of one of the better-held molecules, so a weaker one may go sooner, and the last ones later. A method that has no value for it is given r²SCAN+rVV10's in the fates. Those and the uptakes are a freshly dosed layer's, before any co-reactant. A star marks what is bound to the surface, and ·H a molecule or ligand that has taken up a hydrogen.", "rates": {"about": "Rates are by transition-state theory, from each named method's energies on r²SCAN+rVV10's structures, with a value for each temperature. The spread is the range of the methods' logarithms. rev-vdW-DF2 and optB88-vdW are close kin, so their agreement shows little. Gases are ideal, with their translation, rigid rotation, symmetry number and spin. Calculated vibrations are r²SCAN+rVV10's harmonic ones, of the whole molecule and of the surface's light atoms that it engages. A small imaginary one counts as real, and any under 50 cm⁻¹ is raised to that. Estimated vibrations come from a rule of ours, which turns a gas's rigid motions into soft vibrations and is fitted to calculated ones, so their prefactors are only typical ones. On 919 calculated states, most of them outside that fit, it misses the free energy's thermal part by 12% on average (about 13-fold in a rate at 280 °C), and by far more with bulky ligands, so it's shifted to match a like calculated state where there is one. For a bulky precursor that is bonded or reacting on an insulator's layer, that shift instead comes from fits of ours to how tightly its structure is held, made on about 4,000 calculated states. With each face left out in turn, they miss those states' thermal part by 5% on average (about threefold in a rate at 250 °C). They're less sure in the most crowded states, and at a top that is no saddle. On a conductor's layer the same fits are used, and are less sure, since they were made on insulators. They're corrected there by half of their mean miss on the clean face, for that precursor or else for others. Every site is taken to cover 0.2 nm², to match the calculated one, to ignore its neighbours and to trap each molecule that strikes it while it's empty. Desorption follows from that by detailed balance. “At once” marks a constant over kT/h, about 10¹³ s⁻¹, where this theory fails and no spread is given. A reaction's rate is how fast an unreacted site is converted for good, if that were its only reaction. A product can fall back until its by-product leaves, or until a further step uses it up, which is assumed to take a second. Only the time that a site spends unreacted is counted, so a rate can exceed that step's. A layer's group that leaves as a molecule counts as lost only once it's in the gas. An H atom that splits off an arriving molecule on a metal is assumed not to return. The rate includes the wait for a molecule, so it can't exceed the collisions, and methods that all reach that limit may still differ on the barrier. Tunnelling, other conformers and a weakly bound molecule's free gliding are left out, so the spread isn't the whole error. These are single steps on an ideal face, and not rates of growth.", "celsius": [150, 250, 350], "pressures_Pa": {"precursor": 10, "inhibitor": 100, "co-reactant": 100}}, "surfaces": {"Ru(0001)": {"is": "bare Ru(0001)", "work_function_eV": {"r²SCAN+rVV10": 5.14}}, "HfO₂": {"is": "amorphous HfO₂ with 6.7 OH per nm²", "note": "This is one patch of 1.2 nm² of one glass, whose sites differ from each other and from other patches'.", "slab's_band_edges_from_the_vacuum_eV": {"r²SCAN+rVV10": {"highest_filled": -5.68, "lowest_empty": -1.39}, "HSE06-D3(BJ)": {"highest_filled": -6.37, "lowest_empty": -1.07}}}}, "precursor_on_the_clean_surfaces": {"Ru(0001)": {"whole_molecule": {"held_by": "4 bonds between its Hf and the face's Ru and 2 bonds between its O and the face's Ru", "shortest_distances_Å": {"its Hf to the face's Ru": 2.95, "its O to the face's Ru": 2.15}, "its_most_stretched_bond": "Hf–O, by 13%", "bader_charge_of_the_bound_molecule_e": -0.07, "binding_energy_eV": {"r²SCAN+rVV10": -2.9, "rev-vdW-DF2": -2.1, "optB88-vdW": -2.38, "spread": "0.80 eV (28%)"}, "vibrations": "calculated", "desorption": {"log10_prefactor_per_second_at_250_C": 22.7, "log10_rate_constant_per_second": {"r²SCAN+rVV10": [-12.5, -5.8, -1.2], "rev-vdW-DF2": [-3.0, 2.0, 5.3], "optB88-vdW": [-6.2, -0.7, 3.0], "spread": [9.5, 7.8, 6.5]}}}, "fastest_reaction_by_r²SCAN+rVV10_at_250_C": {"equation": "Hf(OtBu)₄ → C₁₆H₃₅HfO₄* + H*, by C–H scission", "sort": "scission of one of its C–H bonds", "lengths_at_its_top_Å": {"C–H, parting": 1.55}, "bader_charge_of_the_gas's_atoms_at_its_end_e": -0.62, "barrier_eV": {"r²SCAN+rVV10": 0.58, "rev-vdW-DF2": 0.55, "optB88-vdW": 0.66, "spread": "0.11 eV (19%)"}, "top_eV": {"r²SCAN+rVV10": -2.32, "rev-vdW-DF2": -1.55, "optB88-vdW": -1.72, "spread": "0.77 eV (33%)"}, "reaction_energy_eV": {"r²SCAN+rVV10": -3.14, "rev-vdW-DF2": -2.28, "optB88-vdW": -2.42, "spread": "0.86 eV (27%)"}, "vibrations": "calculated and estimated", "log10_prefactor_per_second_at_250_C": 13.2}, "log10_rate_of_the_fastest_reaction_per_site_per_second": {"r²SCAN+rVV10": [4.1, 4.0, 4.0], "rev-vdW-DF2": [4.1, 4.0, 4.0], "optB88-vdW": [4.1, 4.0, 4.0], "spread": [0.0, 0.0, 0.0]}, "other_reactions": [{"equation": "Hf(OtBu)₄ → Hf(OtBu)₃* + OtBu*", "doubts": ["Some of these results are doubtful; see the notes after them."], "r²SCAN+rVV10": {"reaction_energy_eV": -3.35}, "notes_on_the_results": {"doubts": ["Another proposed path, which might be lower, came to nothing in DFT.", "Its saddle is very loose, or another motion's.", "On its path the molecule comes near its periodic image, so the values include that contact.", "Its reaction energy is that of a lower form of the product, to which no way was calculated."]}}]}, "HfO₂": {"cell": "2.39 nm², 210 atoms before the gas, 1×1 k-points and 540 eV", "whole_molecule": {"held_by": "2 bonds between its Hf and the face's O, 1 bond between its O and the face's Hf and 3 hydrogen bonds between its O and the face's H", "shortest_distances_Å": {"its Hf to the face's O": 2.16, "its O to the face's Hf": 2.27, "its O to the face's H": 1.61}, "its_most_stretched_bond": "Hf–O, by 17%", "bader_charge_of_the_bound_molecule_e": 0.02, "binding_energy_eV": {"r²SCAN+rVV10": -2.5, "rev-vdW-DF2": -1.85, "optB88-vdW": -2.44, "HSE06-D3(BJ)": -2.52, "ωB97M-V": -2.71, "spread": "0.86 eV (34%)"}, "vibrations": "calculated", "desorption": {"log10_prefactor_per_second_at_250_C": 25.4, "log10_rate_constant_per_second": {"r²SCAN+rVV10": [-3.1, 2.4, 6.1], "rev-vdW-DF2": [4.8, 8.7, 11.4], "optB88-vdW": [-2.4, 3.0, 6.5], "HSE06-D3(BJ)": [-3.2, 2.3, 6.0], "ωB97M-V": [-5.5, 0.4, 4.4], "spread": [10.3, 8.3, 7.0]}}}, "fastest_reaction_by_r²SCAN+rVV10_at_250_C": {"equation": "O–H* + Hf(OtBu)₄ → O–Hf(OtBu)₃* + tBuOH", "sort": "exchange of its OtBu with the face's O–H", "lengths_at_its_top_Å": {"O–H, parting": 1.21, "H–O, forming": 1.22, "Hf–O, forming": 2.18}, "barrier_eV": {"r²SCAN+rVV10": 0.43, "rev-vdW-DF2": 0.34, "optB88-vdW": 0.39, "HSE06-D3(BJ)": 0.38, "ωB97M-V": 0.58, "spread": "0.24 eV (56%)"}, "top_eV": {"r²SCAN+rVV10": -2.08, "rev-vdW-DF2": -1.5, "optB88-vdW": -2.05, "HSE06-D3(BJ)": -2.13, "ωB97M-V": -2.12, "spread": "0.63 eV (30%)"}, "reaction_energy_with_the_by_product_in_the_gas_eV": {"r²SCAN+rVV10": -1.41, "rev-vdW-DF2": -1.07, "optB88-vdW": -1.36, "HSE06-D3(BJ)": -1.52, "ωB97M-V": -1.38, "spread": "0.45 eV (32%)"}, "desorption_barrier_of_the_by_product_eV": {"r²SCAN+rVV10": 0.82, "rev-vdW-DF2": 0.6, "optB88-vdW": 0.87, "HSE06-D3(BJ)": 0.81, "ωB97M-V": 0.93, "spread": "0.33 eV (40%)"}, "vibrations": "calculated", "log10_prefactor_per_second_at_250_C": 13.3, "notes_on_the_results": {"doubts": ["A neighbouring proton served, and at the path's end its group hasn't got the reacting group's own in return."]}}, "log10_rate_of_the_fastest_reaction_per_site_per_second": {"r²SCAN+rVV10": [4.1, 4.0, 4.0], "rev-vdW-DF2": [4.1, 4.0, 3.7], "optB88-vdW": [4.1, 4.0, 4.0], "HSE06-D3(BJ)": [4.1, 4.0, 4.0], "ωB97M-V": [4.1, 4.0, 4.0], "spread": [0.0, 0.0, 0.3]}, "other_reactions": [{"equation": "Hf(OtBu)₄ → Hf(OtBu)₃* + OtBu*", "doubts": ["Its top is the highest structure on the lowest way through all that DFT's search calculated, and may be no true saddle.", "Some of these results are doubtful; see the notes after them."], "r²SCAN+rVV10": {"reaction_energy_eV": -1.97}, "notes_on_the_results": {"doubts": ["At 250 °C its product mostly falls back.", "Its reaction energy is that of a lower form of the product, to which no way was calculated."]}}]}}, "inhibitor_on_the_clean_surfaces": {"Ru(0001)": {"cell": "1.01 nm², 64 atoms before the gas, 3×3 k-points and 510 eV", "whole_molecule": {"held_by": "6 bonds between its C and the face's Ru", "shortest_distances_Å": {"its C to the face's Ru": 2.1}, "its_most_stretched_bond": "C–C, by 18%", "bader_charge_of_the_bound_molecule_e": -0.62, "binding_energy_eV": {"r²SCAN+rVV10": -3.57, "rev-vdW-DF2": -3.21, "optB88-vdW": -3.04, "spread": "0.53 eV (15%)"}, "vibrations": "calculated", "desorption": {"log10_prefactor_per_second_at_250_C": 18.8, "log10_rate_constant_per_second": {"r²SCAN+rVV10": [-23.7, -15.5, -10.0], "rev-vdW-DF2": [-19.3, -12.0, -7.1], "optB88-vdW": [-17.3, -10.4, -5.7], "spread": [6.4, 5.1, 4.3]}}}, "fastest_reaction_by_r²SCAN+rVV10_at_250_C": {"equation": "hexyne → C₆H₉* + H*, by C–H scission", "doubts": ["Some of these results are doubtful; see the notes after them."], "sort": "scission of one of its C–H bonds", "lengths_at_its_top_Å": {"C–H, parting": 1.59}, "bader_charge_of_the_gas's_atoms_at_its_end_e": -0.98, "barrier_eV": {"r²SCAN+rVV10": 0.36, "rev-vdW-DF2": 0.35, "optB88-vdW": 0.42, "spread": "0.07 eV (19%)"}, "top_eV": {"r²SCAN+rVV10": -3.21, "rev-vdW-DF2": -2.86, "optB88-vdW": -2.62, "spread": "0.59 eV (18%)"}, "reaction_energy_eV": {"r²SCAN+rVV10": -3.83, "rev-vdW-DF2": -3.44, "optB88-vdW": -3.21, "spread": "0.62 eV (16%)"}, "vibrations": "calculated", "log10_prefactor_per_second_at_250_C": 13.2, "notes_on_the_results": {"doubts": ["By r²SCAN+rVV10 at 250 °C its H could return within a second, so its rate holds only if that H is carried off.", "Its reaction energy is that of a lower form of the product, to which no way was calculated."]}}, "log10_rate_of_the_fastest_reaction_per_site_per_second": {"r²SCAN+rVV10": [5.5, 5.4, 5.4], "rev-vdW-DF2": [5.5, 5.4, 5.4], "optB88-vdW": [5.5, 5.4, 5.4], "spread": [0.0, 0.0, 0.0]}}, "HfO₂": {"cell": "1.19 nm², 105 atoms before the gas, 1×1 k-points and 540 eV", "whole_molecule": {"held_by": "no bond or hydrogen bond, going by distances", "shortest_distances_Å": {"its C to the face's Hf": 2.91}, "bader_charge_of_the_bound_molecule_e": 0.02, "binding_energy_eV": {"r²SCAN+rVV10": -0.95, "rev-vdW-DF2": -0.77, "optB88-vdW": -1.01, "HSE06-D3(BJ)": -1.05, "ωB97M-V": -1.04, "spread": "0.28 eV (29%)"}, "vibrations": "calculated", "desorption": {"log10_prefactor_per_second_at_250_C": 17.0, "log10_rate_constant_per_second": {"r²SCAN+rVV10": [6.9, 8.8, 10.1], "rev-vdW-DF2": [9.0, 10.6, 11.6], "optB88-vdW": [6.2, 8.3, 9.6], "HSE06-D3(BJ)": [5.7, 7.9, 9.3], "ωB97M-V": [5.9, 8.0, 9.4], "spread": [3.3, 2.7, 2.3]}}}, "fastest_reaction_by_r²SCAN+rVV10_at_250_C": {"equation": "O–H* + hexyne → O–(hexyne·H)*", "doubts": ["Some of these results are doubtful; see the notes after them."], "sort": "addition of the face's O–H across its C≡C bond", "lengths_at_its_top_Å": {"O–H, parting": 0.99, "O–H, forming": 1.73, "O–C, forming": 2.08}, "bader_charge_of_the_gas's_atoms_at_its_end_e": 0.55, "barrier_eV": {"r²SCAN+rVV10": 1.72, "rev-vdW-DF2": 1.65, "optB88-vdW": 1.7, "HSE06-D3(BJ)": 1.89, "ωB97M-V": 1.97, "spread": "0.32 eV (19%)"}, "top_eV": {"r²SCAN+rVV10": 0.77, "rev-vdW-DF2": 0.88, "optB88-vdW": 0.69, "HSE06-D3(BJ)": 0.84, "ωB97M-V": 0.93, "spread": "0.24 eV (31%)"}, "reaction_energy_eV": {"r²SCAN+rVV10": -1.93, "rev-vdW-DF2": -1.78, "optB88-vdW": -1.92, "HSE06-D3(BJ)": -2.05, "ωB97M-V": -1.83, "spread": "0.27 eV (14%)"}, "vibrations": "calculated", "log10_prefactor_per_second_at_250_C": 10.8, "notes_on_the_results": {"doubts": ["Its top is that of an earlier step, on the one way that DFT traced back from its path's start, and another way might be lower."]}}, "log10_rate_of_the_fastest_reaction_per_site_per_second": {"r²SCAN+rVV10": [-10.8, -8.9, -7.6], "rev-vdW-DF2": [-12.0, -9.9, -8.5], "optB88-vdW": [-9.8, -8.1, -6.9], "HSE06-D3(BJ)": [-11.8, -9.6, -8.2], "ωB97M-V": [-12.8, -10.4, -8.9], "spread": [3.0, 2.3, 2.0]}}}, "inhibitor_layers": {"Ru(0001)": {"form": "a layer of C₆H₉ from hexyne, held by C–Ru bonds (hexyne → C₆H₉* + ½ H₂)", "molecules_in_the_cell": 5, "molecules_per_nm2": 3.2, "height_Å": 4.8, "bonds_to_the_face": {"C–Ru": {"for_each_molecule": 6.4, "mean_Å": 2.18}}, "share_of_the_face_hidden_from_above": 0.94, "widest_opening_from_above_Å": 0.9, "widest_opening_with_one_missing_Å": 1.8, "energy_of_adding_the_first_eV": {"r²SCAN+rVV10": -3.16, "rev-vdW-DF2": -2.88, "optB88-vdW": -2.71, "spread": "0.45 eV (14%)"}, "loss_by_H₂O": {"equation": "C₆H₉* + H₂O → hexyne + OH*", "doubts": ["Some of these results are doubtful; see the notes after them."], "top_eV": {"rev-vdW-DF2": 0.64, "optB88-vdW": 0.65}, "note": "In r²SCAN+rVV10 its top is crossed far faster than this, and the rate is set by the escape of what leaves.", "reaction_energy_with_the_by_product_adsorbed_eV": {"rev-vdW-DF2": -0.41, "optB88-vdW": -0.51}, "reaction_energy_with_the_by_product_in_the_gas_eV": {"r²SCAN+rVV10": 2.18, "rev-vdW-DF2": 2.01, "optB88-vdW": 1.82, "spread": "0.36 eV (17%)"}, "the_same_with_the_product_settled_to_a_lower_form_which_the_rates_do_not_use_eV": {"r²SCAN+rVV10": 1.91, "rev-vdW-DF2": 1.73, "optB88-vdW": 1.55, "spread": "0.36 eV (19%)"}, "vibrations": "calculated", "notes_on_the_results": {"doubts": ["A stretch of its way has no located saddle, and a higher one may lie there.", "The layer is crowded, in that its weakest molecule gains 1.7 eV less than a lone one in r²SCAN+rVV10. Any one molecule's loss can relieve that, so a fast loss may only thin the layer."]}}}, "HfO₂": {"no_layer": "No layer was built, since by r²SCAN+rVV10 the whole molecule leaves within a second even at 100 °C, and no reaction that was found would leave a lasting product within an hour at 1 kPa and up to 400 °C."}}, "precursor_on_a_full_layer": {"Ru(0001)": {"not_searched": ["No attack on the inhibitor was searched, since none of the usual sorts suits it and this precursor."], "whole_molecule": {"held_by": "no bond or hydrogen bond, going by distances", "shortest_distances_Å": {"its Hf to an inhibitor's H": 3.2}, "height_of_its_Hf_above_the_undisturbed_layer's_highest_heavy_atom_Å": 3.3, "bader_charge_of_the_bound_molecule_e": 0.01, "binding_energy_eV": {"r²SCAN+rVV10": -1.02, "rev-vdW-DF2": -0.85, "optB88-vdW": -1.3, "spread": "0.45 eV (44%)"}, "vibrations": "estimated", "desorption": {"log10_prefactor_per_second_at_250_C": 20.8, "log10_rate_constant_per_second": {"r²SCAN+rVV10": [10.0, 12.1, "at once"], "rev-vdW-DF2": [12.0, "at once", "at once"], "optB88-vdW": [6.6, 9.4, 11.2], "spread": [5.4, null, null]}}}, "fastest_reaction_by_r²SCAN+rVV10_at_250_C": {"equation": "Hf(OtBu)₄ → C₁₆H₃₅HfO₄* + H*, by C–H scission", "doubts": ["Some of these results are doubtful; see the notes after them."], "sort": "scission of one of its C–H bonds", "lengths_at_its_top_Å": {"C–H, parting": 1.72}, "barrier_eV": {"r²SCAN+rVV10": 2.44, "rev-vdW-DF2": 2.57, "optB88-vdW": 2.59, "spread": "0.15 eV (6%)"}, "top_eV": {"r²SCAN+rVV10": 1.42, "rev-vdW-DF2": 1.72, "optB88-vdW": 1.28, "spread": "0.44 eV (31%)"}, "reaction_energy_eV": {"r²SCAN+rVV10": 0.49, "rev-vdW-DF2": 0.93, "optB88-vdW": 0.58, "spread": "0.44 eV (90%)"}, "vibrations": "estimated", "log10_prefactor_per_second_at_250_C": 11.3, "notes_on_the_results": {"doubts": ["By r²SCAN+rVV10 at 250 °C its H could return within a second, so its rate holds only if that H is carried off.", "Its saddle wasn't followed down to the reactants and the products.", "The search moved inhibitors by up to 2.4 Å across the face, and the energies include that. No barrier to those moves was calculated, so the layer may block more than this shows."]}}, "log10_rate_of_the_fastest_reaction_per_site_per_second": {"r²SCAN+rVV10": [-21.4, -18.4, -16.3], "rev-vdW-DF2": [-24.9, -21.3, -18.8], "optB88-vdW": [-19.7, -17.1, -15.2], "spread": [5.2, 4.2, 3.6]}}}, "precursor_on_a_layer_with_one_molecule_missing": {"Ru(0001)": {"not_searched": ["No attack on the inhibitor was searched, since none of the usual sorts suits it and this precursor."], "whole_molecule": {"held_by": "no bond or hydrogen bond, going by distances", "shortest_distances_Å": {"its Hf to an inhibitor's H": 3.07}, "height_of_its_Hf_above_the_undisturbed_layer's_highest_heavy_atom_Å": 3.7, "bader_charge_of_the_bound_molecule_e": 0.01, "binding_energy_eV": {"r²SCAN+rVV10": -0.89, "rev-vdW-DF2": -0.74, "optB88-vdW": -1.12, "spread": "0.38 eV (43%)"}, "vibrations": "estimated", "desorption": {"log10_rate_constant_per_second": {"r²SCAN+rVV10": [11.5, "at once", "at once"], "rev-vdW-DF2": ["at once", "at once", "at once"], "optB88-vdW": [8.8, 11.1, 12.6]}}}, "fastest_reaction_by_r²SCAN+rVV10_at_250_C": {"equation": "Hf(OtBu)₄ → C₁₆H₃₅HfO₄* + H*, by C–H scission", "doubts": ["Some of these results are doubtful; see the notes after them."], "sort": "scission of one of its C–H bonds", "lengths_at_its_top_Å": {"C–H, parting": 1.61}, "barrier_eV": {"r²SCAN+rVV10": 1.5, "rev-vdW-DF2": 1.66, "optB88-vdW": 1.71, "spread": "0.21 eV (14%)"}, "top_eV": {"r²SCAN+rVV10": 0.61, "rev-vdW-DF2": 0.93, "optB88-vdW": 0.59, "spread": "0.34 eV (56%)"}, "reaction_energy_eV": {"r²SCAN+rVV10": -0.27, "rev-vdW-DF2": 0.16, "optB88-vdW": -0.17, "spread": "0.43 eV (159%)"}, "vibrations": "estimated", "log10_prefactor_per_second_at_250_C": 11.5, "notes_on_the_results": {"doubts": ["By r²SCAN+rVV10 at 250 °C its H could return within a second, so its rate holds only if that H is carried off."]}}, "log10_rate_of_the_fastest_reaction_per_site_per_second": {"r²SCAN+rVV10": [-11.5, -10.4, -9.6], "rev-vdW-DF2": [-15.3, -13.5, -12.2], "optB88-vdW": [-11.3, -10.2, -9.4], "spread": [4.0, 3.3, 2.8]}}}, "comparison": {"about": "These are calculated steps on ideal slabs, and no forecast of whether or where a film grows, even where the methods agree. A rule that we built on such steps called 22 of 50 published cases of selective deposition rightly (44%), where always saying “no selectivity” gets 25. What follows comes from the same states as the rates above. The precursor's uptake is how often an empty site gains it for at least a second. Where the bound molecule stays that long, every collision is assumed to count, less any that a calculated saddle before that state turns back. Otherwise it's the collisions times the chance of its likeliest reaction that leaves its central atom there. It has a range where a product can fall back or carry that atom off, or where the whole molecule, if it ignored its neighbours, would fill most sites but leaves within a second, as the further step that uses that state up takes a second or no time. Where r²SCAN+rVV10 has a by-product leave within that second, its calculated exit is the further step, and gives no range. By our own criterion the inhibitor stays where a lone molecule takes the layer's form within 100 s at 100 Pa, and then can't return to the gas within a second. A form that loses an H to a metal, or an acidic one to a bare metallic nitride's N or a metal's adsorbed O (whose hop to the metal is assumed), stays instead unless it's over 0.2 eV uphill in free energy, with that H adsorbed or gone as H₂ at 0.1 Pa, and always where we lack the H's energy. The layer is then taken to be complete, unless heat removes one of its molecules, or takes one over the top of a scission on a metal (other than a β hydrogen's), within a second, which may only thin it, and the precursor then has no rate. Nor has it where a form that wouldn't last crosses such a top, or loses one of two fragments other than H, sooner than it returns to the gas. Otherwise, where no form stays the surface is taken to be clean, though a few molecules may still break there, and where only another form does, whose layer wasn't calculated, the precursor has no rate. A layer is full by our own cut-off on what a further molecule gains, and a missing molecule's site is as it was before the inhibitor came. Further bonds, cross-links and reactions of a molecule's leftover ligands are left out, and only a few sorts of loss were searched. A form that has given off a by-product is assumed not to return, though on a hydroxylated oxide it might, by taking a neighbouring OH's proton.", "the_inhibitor's_fate": {"Ru(0001)": {"note": "These leave out its decomposition, which has no calculated rate.", "r²SCAN+rVV10": ["stays unless it decomposes", "stays unless it decomposes", "stays unless it decomposes"], "rev-vdW-DF2": ["stays unless it decomposes", "stays unless it decomposes", "stays unless it decomposes"], "optB88-vdW": ["stays unless it decomposes", "stays unless it decomposes", "stays unless it decomposes"]}, "HfO₂": {"r²SCAN+rVV10": ["reacts too slowly to stay", "reacts too slowly to stay", "reacts too slowly to stay"], "rev-vdW-DF2": ["reacts too slowly to stay", "reacts too slowly to stay", "reacts too slowly to stay"], "optB88-vdW": ["reacts too slowly to stay", "reacts too slowly to stay", "reacts too slowly to stay"], "HSE06-D3(BJ)": ["reacts too slowly to stay", "reacts too slowly to stay", "reacts too slowly to stay"], "ωB97M-V": ["reacts too slowly to stay", "reacts too slowly to stay", "reacts too slowly to stay"]}}, "log10_of_the_precursor's_uptake_on_Ru(0001)_over_that_on_HfO₂": {"without the inhibitor": {"r²SCAN+rVV10": [0.0, 0.0, 0.0], "rev-vdW-DF2": [0.0, 0.0, 0.3], "optB88-vdW": [0.0, 0.0, 0.0], "spread": [0.0, 0.0, 0.3]}}, "at_250_C": {"the inhibitor": "By r²SCAN+rVV10, on Ru(0001) the inhibitor stays unless it decomposes, and on HfO₂ it reacts too slowly to stay. On Ru(0001) one more molecule would still lower the free energy, by about 0.1 eV, so a real layer may be denser, and may block better. On Ru(0001) no rate is given for the layer's loss by heat.", "without the inhibitor": "By r²SCAN+rVV10, on Ru(0001) the precursor binds by 2.9 eV and stays, and is assumed to be taken up at every collision, which is an upper limit, as any barrier on its way in is left out. On HfO₂ the precursor is taken up by reacting (O–H* + Hf(OtBu)₄ → O–Hf(OtBu)₃* + tBuOH), at about 10^4 s⁻¹. Its calculated uptake is within tenfold on the two by all 3 methods. It's over 1 s⁻¹ on both by all 3 methods."}}, "run_times": {"about": "Measured hours of all the calculations that this pair draws on, most of which other records share. A card is a GPU.", "programs": ["dft", "dft", "PET-MAD-S 1.6.0", "dft-python", "simple-dftd3 1.7"], "r²SCAN+rVV10": {"core_hours": 3768.63}, "rev-vdW-DF2": {"core_hours": 251.39}, "optB88-vdW": {"core_hours": 254.01}, "HSE06-D3(BJ)": {"core_hours": 4.66, "card_hours": 0.2}, "ωB97M-V": {"core_hours": 13.13, "card_hours": 0.63}, "searches, and other runs": {"core_hours": 836.07, "card_hours": 0.24}}}